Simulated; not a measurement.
{"film": "amorphous In–Ga oxide (In:Ga = 1:5)", "defect": "an oxygen vacancy", "method": "Plane-wave PAW DFT in VASP 6.6.1, with the potentials In_d, Ga_d_GW, Zn, O and H, at 450 eV, in a periodic amorphous cell of about 72 metal atoms, made self-consistent at the one k-point (¼, ¼, ¼). Each run begins with a rough one in PBEsol, which in a charged cell gives a BRMIX warning, as it starts from neutral atoms. Every run is a single point at a structure that r²SCAN relaxed in our DFT code, in a cell that a learned potential had quenched. A defect's structure is a minimum from a search about one site. It needn't be the lowest there, nor its charge the stable one. The cell has one defect for about 100 O, and a uniform background cancels any charge. Its O are matched to the perfect film's by the least movement, which also names any vacant site, and a distance from the defect is from the nearest of that site and its H. r²SCAN and LAK are meta-GGAs, and HSE06 is a screened hybrid. A shift is a core electron's binding energy, as XPS sees it, less its element's mean in the perfect cell. An initial-state shift has no hole, and is that of the depth of r²SCAN's 1s level, for the metals too. A shift with the hole comes from the cost in total energy of taking an electron from one atom's O 1s, In 3d, Ga 2p or Zn 2p shell and out of the cell, while the valence electrons relax, without spin, and the atoms and the other core electrons are held. That cost less the 1s level's depth is set against its mean over eight O, or two atoms of that metal, drawn at random from the perfect cell, and the difference is added to the initial-state shift. A defect's cell is aligned with the perfect one on the levels of the half of the atoms that lie furthest from the defect. The atoms described are any hydroxyl's O, the nearest metal to any H on metal and, where electrons are trapped, the nearby metal or pair of metals whose spheres gain most s electrons in r²SCAN. Beside an H, those must also match the metals that hold the electrons in our DFT code. If that leaves no O or no metal, the most changed one is added, which is that within 4 Å whose 1s level the defect moves most, up or down. In, Ga and Zn count as bonded to O within 2.65, 2.35 and 2.5 Å, and to H within 2.45, 2.2 and 2.25, and H to O within 1.3.", "film's_making": "The film is modelled by 8 cubic, periodic and stoichiometric cells of 180 atoms, with no surface and no hydrogen of their own. A learned potential cooled each from a melt, at 10 K/ps from 1,900 to 700 K, at no pressure. r²SCAN relaxed the cells to zero pressure, though a cube keeps a shear stress of about 1 GPa, and aged them: it put a vacancy (neutral, and +2) or a proton at each O, or a hydride beside each metal atom, relaxed, undid that and relaxed again, and kept any form that was over 0.04 eV lower with no O–O or metal–metal bond. A wider search can still find lower ones. A sputtered or ALD film isn't made so, and its structure may differ.", "known_errors": "An initial-state shift can have the wrong sign beside a defect: in our first 450 or so defects, r²SCAN's hole added 0.4 to 1.0 eV at a hydroxyl, and took 0.3 to 1.0 eV from a metal with trapped electrons, 0.2 ± 0.1 from a hydride's metal and 0.1 ± 0.2 from an O beside a vacancy. Beside a charged defect that was alone, with no free carriers, the shifts would be roughly 0.2 eV higher for each positive charge and lower for each negative one, which can be 100% of them, and that isn't added. The few drawn atoms leave the zero of the shifts with a hole unsure by about 0.04 eV, or 8% of a shift of 0.5 eV. In five defects' cells, a cutoff of 600 eV or four k-points moved r²SCAN's shifts by at most 0.01 eV, or 2% of their mean size. Between gases, such shifts were within about 5% of those of PySCF with all electrons, though each metal had only two or three gases. No larger cell was tried, and no second code has repeated a film.", "lab_check": "Against hydroxyls' measured O 1s shifts in eight crystalline hydroxides and oxyhydroxides, r²SCAN's were 14% (0.16 eV) off on average, mostly too small, which passes our bar of 25%. LAK's and HSE06's were 12% off. In amorphous InGaZnO₄, ZnGa₂O₄ and ZnAl₂O₄, seven separations of O 1s from a metal's line, less the same in that metal's own oxide, were 92% (0.23 eV) off in r²SCAN, which misses that bar, though the sources themselves scatter by 0.1 to 0.3 eV. The shifts of metal–metal bonds in GaSe and InSe had the right sign and were 33% too small, but are too few for a test. No shift at a vacancy or a hydride was checked.", "series": "XPS shifts: oxygen vacancies in amorphous In–Ga oxide (In:Ga = 1:5)", "cell": {"name": "cell 4, site 106", "atoms_with_no_defect": "In12 Ga60 O108", "side_Å": 13.06, "film's_density_g/cm³": 5.5}, "charge": "0", "metals_about_the_vacant_site_in_the_perfect_film": "Ga4", "atoms_within_4_Å_of_the_defect_or_described_below,_by_their_numbers_in_this_cell,_xyz_in_Å": "the vacant site: 0.00 0.00 0.00; Ga 34: -0.37 0.95 1.12; Ga 62: -0.41 -1.91 -0.02; Ga 22: -0.18 0.42 -2.28; O 77: -0.39 -1.45 -1.83; Ga 46: 2.30 0.73 0.10; O 96: 1.54 1.06 -1.64; O 157: 1.00 2.21 0.82; O 132: 2.50 -1.14 -0.29; O 86: -2.12 -1.70 0.87; O 172: 0.83 -2.40 1.41; O 82: -0.38 -0.01 2.92; O 159: 2.36 0.14 1.92; Ga 19: -1.85 -0.99 2.54; O 115: -2.01 0.70 -2.56; O 122: -1.75 2.06 2.04; Ga 59: 2.57 -1.70 1.67; O 120: -1.89 3.05 -0.61; O 99: -0.43 -3.75 -0.42; O 152: -0.37 2.57 -2.77", "atoms": [{"line": "O 1s of atom 82", "is": "the most changed O within 4 Å", "neighbours_(and_how_many_O_each_metal_has)": "Ga at 1.81 Å (4 O), Ga at 1.84 Å (4 O), Ga at 2.04 Å (3 O)", "from_the_defect_Å": 2.94, "in_the_perfect_film": "Ga at 1.83 Å (4 O), Ga at 1.87 Å (4 O), Ga at 1.89 Å (4 O)", "moved_from_there_Å": 0.07, "initial-state_shift_in_r²SCAN_eV": 0.22, "of_which_the_change_from_the_perfect_film_eV": -0.56, "shift_with_the_hole_eV": {"r²SCAN": 0.09, "LAK": 0.08, "HSE06": 0.06}}, {"line": "Ga 2p of atom 34", "is": "a metal with a share of the trapped electrons", "neighbours": "O at 1.89, 2.00 and 2.04 Å; nearest metal Ga at 2.83 Å", "from_the_defect_Å": 1.51, "in_the_perfect_film": "O at 1.79, 1.86, 1.89 and 1.91 Å; nearest metal Ga at 2.93 Å", "moved_from_there_Å": 0.42, "s_electrons_gained_in_r²SCAN": 0.18, "initial-state_shift_in_r²SCAN_eV": -0.08, "of_which_the_change_from_the_perfect_film_eV": -0.26, "shift_with_the_hole_eV": {"r²SCAN": -0.77, "LAK": -0.75, "HSE06": -0.85}}], "other_atoms_within_4_Å": {"columns": "the atom (and its neighbours), its distance from the defect in Å, its initial-state shift in r²SCAN, and the change in that from the perfect film, in eV", "rows": ["Ga 62 (4 O, was 5 O) 1.95 0.04 0.35", "Ga 22 (5 O) 2.33 0.11 0.16", "O 77 (Ga3) 2.36 0.30 0.44", "Ga 46 (5 O) 2.41 -0.04 -0.09", "O 96 (In2Ga2) 2.49 0.29 0.09", "O 157 (InGa2, was InGa) 2.56 -0.22 0.23", "O 132 (Ga3) 2.76 -0.64 -0.16", "O 86 (InGa2) 2.86 0.28 -0.05", "O 172 (Ga3) 2.90 -0.06 0.17", "O 159 (Ga3) 3.04 -0.41 -0.28", "Ga 19 (4 O) 3.30 0.27 -0.16", "O 115 (Ga3) 3.32 -0.11 -0.04", "O 122 (Ga3) 3.38 0.19 -0.36", "Ga 59 (5 O) 3.51 -0.39 -0.15", "O 120 (Ga3) 3.64 -0.34 -0.12", "O 99 (Ga3) 3.80 -0.87 0.11", "O 152 (InGa3, was InGa2) 3.80 -0.25 0.21"]}, "initial-state_shifts_in_r²SCAN_of_the_cell's_107_O": {"mean_change_from_the_perfect_film_of_the_13_within_4_Å_eV": -0.02, "greatest_eV": {"here": 1.03, "at_the_same_sites_in_the_perfect_film": 1.01}, "number_over_+0.8_eV": {"here": 2, "at_the_same_sites_in_the_perfect_film": 3}}, "mean_seconds_for_one_hole_on_16_vCPUs,_with_the_last_two_starting_from_r²SCAN's_orbitals": {"the start in PBEsol": 306, "r²SCAN": 428, "LAK": 504, "HSE06": 3537}, "run_times": ["r²SCAN ground state, with core levels and field gradients, in VASP, 2 runs (179 to 180 atoms): 647 to 686 s each on 16 vCPUs (Intel Xeon).", "single points with a core hole in r²SCAN, then LAK, then HSE06, in VASP, 2 runs (179 atoms): 4,510 to 5,044 s each on 16 vCPUs (AMD EPYC).", "LAK ground state, with core levels and field gradients, in VASP (179 atoms): 767 s on 16 vCPUs (AMD EPYC).", "HSE06 ground state, with core levels and field gradients, in VASP (179 atoms): 3,566 s on 16 vCPUs (AMD EPYC)."]}